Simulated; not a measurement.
{"formula": "PdP3", "space_group": "Im-3", "property": "electron–phonon coupling and superconductivity", "method": {"name": "Harmonic phonons and their coupling to the electrons by linear response in r²SCAN, without spin–orbit coupling, and then the isotropic Eliashberg equations, with an assumed μ* of 0.13, the conventional value (arXiv:cond-mat/9604124), which we take at the phonons' root mean square energy", "program": "dft", "known_error": "In our tests on 39 superconductors it gave 0.3 to 5.5 times the measured transition temperature, and typically 1.3 times, on 20 its λ was typically 1.5 times the value inferred from experiment, and a few metals that hardly superconduct, or don't, got transitions of up to 12 K."}, "notes": ["The mesh of phonons stands for a supercell 14 Å wide. The electrons' smearing of 0.4 eV, with which the phonons were calculated, can hide a weak charge-density wave. For the sums over the Fermi surface, the phonons and their coupling were interpolated onto a much denser mesh.", "Our own script gets the gap at 0 K, which is Δ and not 2Δ, from the isotropic transition by Mitrović's fit, the coherence length from that gap, and the penetration depth from λ and the plasma energy, as means over directions for a crystal without defects."], "caution": "Some of these results are doubtful; see the notes after them.", "structure": {"cell": {"a": 8.181}, "sites": [["Pd", "8c", 0.25, 0.25, 0.25], ["P", "24g", 0, 0.1346, 0.3638]], "relaxed_in": "r²SCAN", "starting_structure": "a calculated one from the Materials Project"}, "values": {"electron_phonon_coupling_lambda": 0.65, "lambda_by_the_element_that_moves": {"Pd": 0.16, "P": 0.48}, "three_lowest_branches_share_of_lambda_percent": 7, "most_strongly_coupled_share_of_the_zone_that_gives_half_of_lambda_percent": 47, "superconducting_temperature_K": 6.3, "superconducting_temperature_at_other_mu_star_K": {"0.10": 9.0, "0.16": 4.2}, "superconducting_temperature_anisotropic_K": 7.7, "superconducting_temperature_by_mcmillans_formula_K": 7.1, "superconducting_temperature_by_allen_and_dynes_formula_K": 7.3, "superconducting_gap_meV": 0.97, "gap_spread_percent": 42, "london_penetration_depth_nm": 100, "coherence_length_nm": 36, "sommerfeld_coefficient_with_phonon_enhancement_mJ_per_K2_per_mol_of_formula_units": 8.4, "states_of_both_spins_at_fermi_level_per_eV_per_atom": 0.54, "plasma_energy_eV": 2.5, "root_mean_square_fermi_speed_1e6_m_per_s": 0.28, "coupling_weighted_logarithmic_mean_phonon_energy_meV": 29, "coupling_weighted_root_mean_square_phonon_energy_meV": 36, "lambda_times_mean_square_phonon_energy_meV2": 850, "phonon_energy_below_which_half_of_lambda_lies_meV": 33, "highest_phonon_energy_meV": 57}, "ground_state": {"method": "r²SCAN", "program": "dft", "energy_above_hull_meV_per_atom": 81, "magnetic_order": "none"}, "notes_on_the_results": {"notes": ["The density of states is averaged over much less than 0.1 eV, and a mean over that range differs from it.", "The anisotropic transition temperature is from equations that let the gap vary over the Fermi surface, and follow the density of states away from the Fermi level. At a quarter of that temperature, the middle 90% of the states at the Fermi level have gaps of 0.86 to 1.35 meV, a spread of 42% of their mean.", "With an eighth of the points on the mesh for the Fermi surface, λ comes out 2% higher, and the transition 0.3 K higher. The density of states on the mesh for the Fermi surface is 5% above the converged one, so λ is probably about as much too high. The figure that is given for the states at the Fermi level is the converged one, and not the mesh's. The phonons' own mesh wasn't refined.", "The Fermi level lies on a narrow peak, where the density of states is 31% above its mean over about 0.2 eV either way. The smeared phonons don't feel that peak, and scattering would wash it out, so λ may be too high."]}, "run_times": {"this_property": ["r²SCAN single point, 2 runs (16 atoms): 5 s (32 k-points) and 8 s (7×7×7 k-mesh) on 4 vCPUs.", "r²SCAN relaxation (16 atoms, 6×6×6 k-mesh, 3 steps): 19 s on 4 vCPUs (Intel Xeon Platinum 8175M).", "r²SCAN DFPT electron–phonon coupling with its ground state, Boltzmann resistivity and Eliashberg equations (16 atoms, 4×4×4 k-mesh, 2×2×2 q-mesh, 12×12×12 fine k- and q-mesh): 14 min on 60 vCPUs (Intel Xeon).", "Together these used 14 vCPU-hours."]}}